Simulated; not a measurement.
{"film": "amorphous In₂O₃", "defect": "one added H", "method": "Plane-wave PAW DFT in VASP 6.6.1, with the potentials In_d, Ga_d_GW, Zn, O and H, at 450 eV, in a periodic amorphous cell of about 72 metal atoms, made self-consistent at the one k-point (¼, ¼, ¼). Each run begins with a rough one in PBEsol, which in a charged cell gives a BRMIX warning, as it starts from neutral atoms. Every run is a single point at a structure that r²SCAN relaxed in our DFT code, in a cell that a learned potential had quenched. A defect's structure is a minimum from a search about one site. It needn't be the lowest there, nor its charge the stable one. The cell has one defect for about 100 O, and a uniform background cancels any charge. Its O are matched to the perfect film's by the least movement, which also names any vacant site, and a distance from the defect is from the nearest of that site and its H. r²SCAN and LAK are meta-GGAs, and HSE06 is a screened hybrid. A shift is a core electron's binding energy, as XPS sees it, less its element's mean in the perfect cell. An initial-state shift has no hole, and is that of the depth of r²SCAN's 1s level, for the metals too. A shift with the hole comes from the cost in total energy of taking an electron from one atom's O 1s, In 3d, Ga 2p or Zn 2p shell and out of the cell, while the valence electrons relax, without spin, and the atoms and the other core electrons are held. That cost less the 1s level's depth is set against its mean over eight O, or two atoms of that metal, drawn at random from the perfect cell, and the difference is added to the initial-state shift. A defect's cell is aligned with the perfect one on the levels of the half of the atoms that lie furthest from the defect. The atoms described are any hydroxyl's O, the nearest metal to any H on metal and, where electrons are trapped, the nearby metal or pair of metals whose spheres gain most s electrons in r²SCAN. Beside an H, those must also match the metals that hold the electrons in our DFT code. If that leaves no O or no metal, the most changed one is added, which is that within 4 Å whose 1s level the defect moves most, up or down. In, Ga and Zn count as bonded to O within 2.65, 2.35 and 2.5 Å, and to H within 2.45, 2.2 and 2.25, and H to O within 1.3.", "film's_making": "The film is modelled by 7 cubic, periodic and stoichiometric cells of 180 atoms, with no surface and no hydrogen of their own. A learned potential cooled each from a melt, at 30 K/ps from 1,900 to 700 K, at no pressure. Most compositions were cooled more slowly, but those like this one then tend to crystallise. 5 more of this film's cells were dropped for beginning to crystallise. r²SCAN relaxed the cells to zero pressure, though a cube keeps a shear stress of about 1 GPa, and aged them: it put a vacancy (neutral, and +2) or a proton at each O, or a hydride beside each metal atom, relaxed, undid that and relaxed again, and kept any form that was over 0.04 eV lower with no O–O or metal–metal bond. A wider search can still find lower ones. A sputtered or ALD film isn't made so, and its structure may differ.", "known_errors": "An initial-state shift can have the wrong sign beside a defect: in our first 450 or so defects, r²SCAN's hole added 0.4 to 1.0 eV at a hydroxyl, and took 0.3 to 1.0 eV from a metal with trapped electrons, 0.2 ± 0.1 from a hydride's metal and 0.1 ± 0.2 from an O beside a vacancy. Beside a charged defect that was alone, with no free carriers, the shifts would be roughly 0.2 eV higher for each positive charge and lower for each negative one, which can be 100% of them, and that isn't added. The few drawn atoms leave the zero of the shifts with a hole unsure by about 0.04 eV, or 8% of a shift of 0.5 eV. In five defects' cells, a cutoff of 600 eV or four k-points moved r²SCAN's shifts by at most 0.01 eV, or 2% of their mean size. Between gases, such shifts were within about 5% of those of PySCF with all electrons, though each metal had only two or three gases. No larger cell was tried, and no second code has repeated a film.", "lab_check": "Against hydroxyls' measured O 1s shifts in eight crystalline hydroxides and oxyhydroxides, r²SCAN's were 14% (0.16 eV) off on average, mostly too small, which passes our bar of 25%. LAK's and HSE06's were 12% off. In amorphous InGaZnO₄, ZnGa₂O₄ and ZnAl₂O₄, seven separations of O 1s from a metal's line, less the same in that metal's own oxide, were 92% (0.23 eV) off in r²SCAN, which misses that bar, though the sources themselves scatter by 0.1 to 0.3 eV. The shifts of metal–metal bonds in GaSe and InSe had the right sign and were 33% too small, but are too few for a test. No shift at a vacancy or a hydride was checked.", "series": "XPS shifts: added H atoms in amorphous In₂O₃", "cell": {"name": "cell 3, site 100", "atoms_with_no_defect": "In72 O108", "side_Å": 13.46, "film's_density_g/cm³": 6.77}, "charge": "−1", "hydrogen_is": "a hydroxyl", "atoms_within_4_Å_of_the_defect_or_described_below,_by_their_numbers_in_this_cell,_xyz_in_Å": "H 180: 0.00 0.00 0.00; O 89: 0.65 0.15 -0.72; O 123: -1.92 0.06 0.13; O 131: -0.04 -0.26 2.24; In 57: 2.64 0.41 -0.16; In 18: -1.86 2.09 0.33; In 62: 0.29 -1.37 -2.54; In 29: -2.14 -0.80 2.01; O 165: 2.09 1.84 1.25; In 67: 0.40 1.93 -2.45; O 81: -0.97 0.30 -3.02; O 100: -1.52 -2.21 -1.78; In 51: -2.65 -0.40 -1.81; O 118: -0.32 3.16 -0.87; In 50: 1.73 -2.87 -0.60; O 146: -0.77 2.75 2.07; O 141: 2.20 0.94 -2.60; In 59: 1.39 -1.60 2.90; O 167: -1.63 -2.73 1.72; In 71: 0.91 3.66 0.96; In 54: -1.60 -3.55 -0.18; In 8: -0.39 1.27 3.68; O 77: -3.06 1.92 -1.65; O 116: 1.90 -3.17 1.47", "about_this_form": ["In r²SCAN this form's highest filled level lies over the conduction edge or within 0.3 eV of it, so in a larger cell the band may take its electrons.", "Its H is bonded as at charge +1, and metals nearby trap the two further electrons. Except in Ga-rich films with no In, such forms nearly always lie over their site's form at +1 in HSE06, even with the Fermi level at the conduction edge."], "atoms": [{"line": "O 1s of atom 89", "is": "a hydroxyl's O", "neighbours_(and_how_many_O_each_metal_has)": "In at 2.09 Å (5 O), In at 2.40 Å (4 O), In at 2.49 Å (6 O); H at 0.982 Å", "from_the_defect_Å": 0.98, "in_the_perfect_film": "In at 2.04 Å (4 O), In at 2.09 Å (5 O), In at 2.14 Å (4 O)", "moved_from_there_Å": 1.46, "initial-state_shift_in_r²SCAN_eV": 0.6, "of_which_the_change_from_the_perfect_film_eV": 0.61, "shift_with_the_hole_eV": {"r²SCAN": 0.94, "LAK": 1.01, "HSE06": 0.88}}, {"line": "In 3d of atom 50", "is": "a metal with a share of the trapped electrons", "neighbours": "O at 2.10, 2.16 and 2.19 Å; nearest metal In at 2.85 Å", "from_the_defect_Å": 3.41, "in_the_perfect_film": "O at 2.04, 2.05, 2.09 and 2.14 Å; nearest metal In at 3.18 Å", "moved_from_there_Å": 0.38, "s_electrons_gained_in_r²SCAN": 0.16, "initial-state_shift_in_r²SCAN_eV": 0.6, "of_which_the_change_from_the_perfect_film_eV": 0.27, "shift_with_the_hole_eV": {"r²SCAN": -0.18, "LAK": -0.25, "HSE06": -0.25}}, {"line": "In 3d of atom 62", "is": "a metal with a share of the trapped electrons", "neighbours": "O at 2.07, 2.13, 2.14 and 2.40 Å; nearest metal In at 2.85 Å", "from_the_defect_Å": 2.9, "in_the_perfect_film": "O at 2.03, 2.10, 2.12 and 2.14 Å; nearest metal In at 3.15 Å", "moved_from_there_Å": 0.2, "s_electrons_gained_in_r²SCAN": 0.06, "initial-state_shift_in_r²SCAN_eV": 0.32, "of_which_the_change_from_the_perfect_film_eV": 0.2, "shift_with_the_hole_eV": {"r²SCAN": -0.27, "LAK": -0.36, "HSE06": -0.35}}], "other_atoms_within_4_Å": {"columns": "the atom (and its neighbours), its distance from the defect in Å, its initial-state shift in r²SCAN, and the change in that from the perfect film, in eV", "rows": ["O 123 (In3) 1.92 -0.24 0.16", "O 131 (In3) 2.25 -0.46 0.09", "In 57 (5 O) 2.68 0.27 0.23", "In 18 (6 O) 2.82 0.14 0.05", "In 29 (5 O) 3.04 -0.44 0.08", "O 165 (In3) 3.05 -0.29 -0.12", "In 67 (6 O, was 5 O) 3.14 0.34 0.09", "O 81 (In3) 3.19 -0.20 0.02", "O 100 (In3) 3.22 -0.22 -0.08", "In 51 (6 O) 3.24 -0.22 0.06", "O 118 (In4) 3.29 0.59 -0.12", "O 146 (In4) 3.53 0.10 0.03", "O 141 (In4) 3.54 -0.24 -0.27", "In 59 (5 O) 3.60 -0.02 -0.01", "O 167 (In3) 3.61 -0.29 -0.01", "In 71 (6 O) 3.89 0.01 -0.02", "In 54 (5 O) 3.90 0.00 -0.10", "In 8 (6 O) 3.91 0.21 0.05", "O 77 (In4) 3.97 0.18 0.08", "O 116 (In3) 3.98 0.05 -0.09"]}, "initial-state_shifts_in_r²SCAN_of_the_cell's_107_O_other_than_a_hydroxyl's": {"mean_change_from_the_perfect_film_of_the_11_within_4_Å_eV": -0.03, "greatest_eV": {"here": 0.81, "at_the_same_sites_in_the_perfect_film": 0.77}, "number_over_+0.8_eV": {"here": 1, "at_the_same_sites_in_the_perfect_film": 0}}, "rough_addition_to_the_shifts_beside_the_defect_if_it_were_alone,_with_no_background_or_free_carriers,_as_a_point_charge_in_the_film's_calculated_static_permittivity_eV": -0.16, "mean_seconds_for_one_hole_on_16_vCPUs,_with_the_last_two_starting_from_r²SCAN's_orbitals": {"the start in PBEsol": 219, "r²SCAN": 322, "LAK": 474, "HSE06": 2129}, "run_times": ["r²SCAN ground state, with core levels and field gradients, in VASP, 2 runs (180 to 181 atoms): 461 to 542 s each on 16 vCPUs (Intel Xeon).", "single points with a core hole in r²SCAN, then LAK, then HSE06, in VASP, 3 runs (181 atoms): 2,652 to 3,803 s each on 16 vCPUs (AMD EPYC, Intel Xeon).", "LAK ground state, with core levels and field gradients, in VASP (181 atoms): 660 s on 16 vCPUs (Intel Xeon).", "HSE06 ground state, with core levels and field gradients, in VASP (181 atoms): 2,215 s on 16 vCPUs (AMD EPYC)."]}